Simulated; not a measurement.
{"formula": "C26H32N10NiS2", "space_group": "P-1", "property": "band gap", "method": {"name": "HSE06, without phonons or spin–orbit coupling", "program": "dft", "known_error": "In our tests on 44 magnetic insulators of 3d metals, HSE06 missed the measured gap, mostly an edge of absorption, by 0.7 eV on average, and was usually too wide."}, "notes": ["The least direct gap is taken within one spin.", "HSE06 can open a false gap in a magnetic chalcogenide, pnictide or intermetallic compound of V, Cr, Fe, Co or Ni that is really a metal, or make a real gap far too wide: in one of our tests three times the measured one.", "Excitations within a partly filled d shell can absorb light far below this gap.", "Coordinates of k are in the reciprocal axes of the conventional cell.", "The remaining notes are on the crystal's structure and ground state.", "r²SCAN+rVV10 can choose the wrong magnetic order, or give one to a crystal that really has none."], "caution": "The crystal's structure or ground state is in some doubt; see the notes after the results.", "values": {"band_gap_eV": 4.95, "gap_type": "indirect, but nearly direct", "valence_top_at": "zone-boundary point k = (0, 0.5, 0.5)", "conduction_bottom_at": "zone-boundary point k = (0, 0.5, 0)", "least_direct_gap_eV": 4.97, "least_direct_gap_at": "zone-boundary point k = (0, 0.5, 0)"}, "structure": {"cell": {"a": 8.449, "b": 9.304, "c": 10.256, "alpha": 70.46, "beta": 67.9, "gamma": 87.84}, "sites": [["Ni", "1a", 0, 0, 0], ["C", "2i", 0.0742, 0.2716, 0.0995], ["C", "2i", 0.1108, 0.2838, 0.7081], ["C", "2i", 0.1263, 0.0751, 0.6581], ["C", "2i", 0.1969, 0.1918, 0.5236], ["C", "2i", 0.2506, 0.478, 0.448], ["C", "2i", 0.2611, 0.8613, 0.4173], ["C", "2i", 0.3137, 0.8055, 0.9361], ["C", "2i", 0.2982, 0.9365, 0.2536], ["C", "2i", 0.3729, 0.8526, 0.4817], ["C", "2i", 0.3842, 0.0464, 0.876], ["C", "2i", 0.4366, 0.4851, 0.352], ["C", "2i", 0.4989, 0.5312, 0.2032], ["C", "2i", 0.4893, 0.8282, 0.8692], ["N", "2i", 0.0708, 0.1864, 0.0377], ["N", "2i", 0.0726, 0.1337, 0.7722], ["N", "2i", 0.1856, 0.3239, 0.5569], ["N", "2i", 0.2501, 0.9427, 0.9399], ["N", "2i", 0.4684, 0.0181, 0.1679], ["H", "2i", 0.0898, 0.3654, 0.7657], ["H", "2i", 0.112, 0.954, 0.68], ["H", "2i", 0.1291, 0.811, 0.4853], ["H", "2i", 0.1749, 0.5121, 0.3783], ["H", "2i", 0.2307, 0.5546, 0.5124], ["H", "2i", 0.2533, 0.1939, 0.4097], ["H", "2i", 0.2054, 0.0179, 0.2357], ["H", "2i", 0.2301, 0.7008, 0.9812], ["H", "2i", 0.2841, 0.8515, 0.2052], ["H", "2i", 0.3341, 0.7959, 0.6018], ["H", "2i", 0.3796, 0.1671, 0.8593], ["H", "2i", 0.4152, 0.566, 0.1421], ["H", "2i", 0.3652, 0.4648, 0.8622], ["H", "2i", 0.4135, 0.2491, 0.1521], ["H", "2i", 0.5053, 0.9025, 0.4188], ["H", "2i", 0.5212, 0.4467, 0.412], ["S", "2i", 0.0804, 0.3858, 0.1881]], "relaxed_in": "r²SCAN+rVV10", "starting_structure": "a measured one from the Crystallography Open Database"}, "ground_state": {"method": "r²SCAN+rVV10", "program": "dft", "energy_above_hull_meV_per_atom": 226, "band_gap_eV": 3.25, "magnetic_order": "ferromagnetic", "kind_of_order_is_decided_in_this_method": false}, "notes_on_the_results": {"notes": ["Both edges belong to the minority spin.", "The remaining notes are on the crystal's structure and ground state.", "Its volume ends 7% smaller than in the measured structure from which it began. The calculation leaves out thermal and zero-point expansion.", "The magnetic order is undecided, since the lowest states are too close to rank with confidence. The spins lie 8.4 Å or more apart and hardly couple, so they would be paramagnetic at all but the lowest temperatures."]}, "run_times": {"this_property": ["HSE06 single point with band energies (71 atoms, 8 k-points, bands at 4 k-points, spin-polarised): 35 s on 32 vCPUs (AMD EPYC)."]}}